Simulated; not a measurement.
{"formula": "K3IO5", "space_group": "P4/nmm", "property": "band gap", "method": {"name": "HSE06, without phonons or spin–orbit coupling, but for the values that name the coupling", "program": "dft", "known_error": "In our tests on 150 semiconductors to which it gave 1 to 4 eV, HSE06 missed the measured gap by 0.3 eV on average, and was up to about 1 eV too narrow in ionic ones."}, "notes": ["The change that spin–orbit coupling makes to the gap is from HSE06 made self-consistent with it."], "values": {"band_gap_eV": 3.26, "gap_type": "direct", "valence_top_at": "Γ", "conduction_bottom_at": "Γ", "least_direct_gap_eV": 3.26, "band_gap_with_spin_orbit_eV": 3.26, "least_direct_gap_with_spin_orbit_eV": 3.26}, "structure": {"origin_choice": 2, "cell": {"a": 6.233, "c": 8.121}, "sites": [["K", "2a", 0.75, 0.25, 0], ["K", "2b", 0.75, 0.25, 0.5], ["K", "2c", 0.25, 0.25, 0.2101], ["I", "2c", 0.25, 0.25, 0.7413], ["O", "2c", 0.25, 0.25, 0.5196], ["O", "8j", 0.0444, 0.0444, 0.7874]], "relaxed_in": "r²SCAN", "starting_structure": "a calculated one from the Materials Project"}, "ground_state": {"method": "r²SCAN", "program": "dft", "energy_above_hull_meV_per_atom": 18, "band_gap_eV": 2.03, "band_gap_with_spin_orbit_eV": 2.04, "magnetic_order": "none"}, "notes_on_the_results": {"notes": ["The remaining notes are on the crystal's structure and ground state.", "The crystal's relaxation began in space group P4/ncc with 36 atoms in the primitive cell, and ended within 0.03 Å of the higher symmetry of space group P4/nmm.", "The crystal lies 18 meV per atom above another structure of this formula, one built by analogy in space group P3_121."]}, "run_times": {"this_property": ["HSE06 single point, 2 runs (18 atoms): 10 s (18 k-points) and 18 s (32 k-points) on 16 vCPUs (AMD EPYC).", "HSE06+SOC single point (18 atoms, 18 k-points): 46 s on 16 vCPUs (AMD EPYC).", "Together these used 20 vCPU-minutes."]}}